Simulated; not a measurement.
{"formula": "PrRhIn", "space_group": "P-62m", "property": "orbital make-up of the electronic states", "method": {"name": "r²SCAN, with Löwdin's projections of the states", "program": "our DFT code", "known_error": "In our tests on 61 crystals, our DFT code and VASP agreed within 0.05 eV on a centre and 1 point on a share nine times in ten, but another choice of orbitals often changes a share by 10 to 60% of itself, and typically moves a centre by 0.1 eV, or by 0.3 for an early metal's d and 0.7 for a metal's p."}, "notes": ["Our DFT code projects the states on free atoms' orbitals, made orthogonal by Löwdin's method, and our own script averages over energy, so counts and shares are approximate.", "A shell's centre is the mean energy of the middle 80% of its filled states, over all its element's atoms, and its marks are the means around their 10% and 90% points. Its count includes its share of the bonds, so a formally empty shell has one too.", "Energies are from the Fermi level, and states are counted down to −12 eV, or −17 for Pr 5d, In 5s and In 5p. A shell may have gaps between its marks, so its centre is a mean and needn't be a level. Weight in a distant band can pull a mark far out, and the centre too.", "Densities of states are of both spins, and are converged to about 5%, except beside narrow peaks and in dips. Those at the Fermi level are averaged over about 0.1 eV, so beside a steep edge they take in its tail.", "The rest of the states lies in shells that aren't named, such as most elements' outer s, or in no orbital, as between the atoms. Most metals' empty p shells aren't projected on, so their neighbours' counts and shares take in part of that weight.", "The d shell of Pr is wide enough to take in part of the neighbours' states, so its weight in the filled states and at the Fermi level can be too high.", "These states are calculated without spin–orbit coupling, which would split In 5p.", "The remaining notes are on the crystal's structure and ground state.", "A real form can lie above another if it is made at high pressure or temperature. DFT can also misrank two forms, as r²SCAN puts rutile above anatase, and hcp Co above bcc.", "Pr is calculated as trivalent, with its 4f electrons held in the core, so their moment and levels are left out. Its PAW file is pslibrary's, regenerated with an added f projector that was set by agreement with VASP."], "caution": "The crystal's structure or ground state is in some doubt; see the notes after the results.", "structure": {"cell": {"a": 7.628, "c": 4.064}, "sites": [["Pr", "3f", 0.4117, 0, 0], ["Rh", "1a", 0, 0, 0], ["Rh", "2d", "1/3", "2/3", 0.5], ["In", "3g", 0.7517, 0, 0.5]], "relaxed_in": "r²SCAN", "starting_structure": "a calculated one from the Materials Project"}, "values": {"filled_shells": {"Pr 5d": {"electrons_per_atom": 2.2, "centre_eV": -2.2, "lower_mark_eV": -5.0, "upper_mark_eV": -0.3}, "Rh 4d": {"electrons_per_atom": 8.4, "centre_eV": -2.08, "lower_mark_eV": -3.1, "upper_mark_eV": -1.1}, "In 5s": {"electrons_per_atom": 1.1, "centre_eV": -5.77, "lower_mark_eV": -7.4, "upper_mark_eV": -2.3}, "In 5p": {"electrons_per_atom": 1.9, "centre_eV": -2.35, "lower_mark_eV": -4.9, "upper_mark_eV": -0.3}}, "states_at_the_fermi_level_per_eV_per_atom": 0.73, "mean_states_per_eV_per_atom_in_ranges_from_the_fermi_level": {"−1.5 to 0 eV": 0.67, "−0.3 to 0 eV": 0.69, "0 to 0.3 eV": 0.62, "0 to 1.5 eV": 0.54}, "shares_at_the_fermi_level_percent": {"Pr 5d": 34, "In 5p": 32, "Rh 4d": 25, "In 5s": 2, "the rest": 8}, "states_at_the_fermi_level_per_eV_per_atom_of_its_element": {"Pr 5d": 0.75, "Rh 4d": 0.54, "In 5s": 0.043, "In 5p": 0.7}}, "ground_state": {"method": "r²SCAN", "program": "our DFT code", "energy_above_hull_meV_per_atom": 7, "magnetic_order_without_4f_moments": "none"}, "notes_on_the_results": {"notes": ["Within 1.5 eV of the Fermi level the density of states, per eV and atom and averaged over about 0.1 eV, is highest (1.06) at −1.25 eV. Within 1.5 eV of the Fermi level it is lowest (0.32) at +1.30 eV.", "The remaining notes are on the crystal's structure and ground state.", "The crystal lies 7 meV per atom above another structure of this formula, one built by analogy with a form of PrRhAl, in space group Pnma."]}, "run_times": {"this_property": ["Our DFT code, r²SCAN single point with density of states (9 atoms, 324 k-points, 1,600-point k-mesh for the density of states): 23 s on 16 vCPUs (AMD EPYC)."]}}